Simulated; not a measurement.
{"material": "amorphous SiO₂/largely crystalline HfO₂ with an oxide layer of 50% Be and 50% P, at 3.6×10¹⁴ cations/cm²", "family": "thinner and thicker dipole layers between amorphous silica and largely crystalline hafnia", "design": {"dopant": "P", "codopant": "Be", "share": 50, "cations": 4}, "added_cations_1e14_per_cm2": {"Be": 1.81, "P": 1.81}, "method": "Learned potentials made this structure. NEP89 quenched the two films, and PET-MAD relaxed them, and then, with every mass set to 25 u, melted the middle of the stack at 5000 K, held it at 3200 K for 4.5 ps, cooled it to 1400 K in 9 ps and then to 100 K, and relaxed it. r²SCAN at 500 eV (PAW, Γ point, dipole correction) then relaxed it for up to 12 steps, towards 0.12 eV/Å. Atoms tagged 0 stayed where the potentials put them, and those tagged 2 moved as one body. The undoped stacks' and crystalline oxides' values were calculated beforehand in the DFT code, with the same PAW files. A threshold shift is the vacuum step of a blank, which is the same stack with a layer of HfO₂, less this stack's. In trials with P alone, at eight cations a cell, no chain of bonds joined the silica to the hafnia in 3 of 16 cells. The shift of such a cell is that of two separate faces with the oxide between them, and not of a bonded gate stack. The blank's layer has as many cations as this one. What HSE06 adds to the blank is taken from a blank with eight. No cell was tested for whether bonds still join the silica to the hafnia.", "check_against_measurements": "At this dose the method failed its check. With La, Al and Y, mean shifts from the blank were 0.165 V off, where predicting no shift gives 0.166, though the three came out in the measured order. From the stack with no layer, which wasn't the check's zero, they were 0.05 V off. The measured values were interpolated or scaled from other doses, and the other elements and quantities are unchecked at this one. No measured shift was compared for Be. No measured shift was compared for P.", "limits": "There is no silicon channel, gate metal or fixed charge, and the layer was put at the interface by hand. The potentials have no explicit long-range electrostatics. PET-MAD's energies favour large dipoles more than r²SCAN's do, so it probably exaggerates differences between layers. The slab's free faces can set its gap. The melt's height is fixed by an assumed volume for each oxide, which the added thickness mostly repeats.", "note": "This is one small glass. Its step scatters from glass to glass by 0.6 to 1.2 V, depending on the layer, so only the mean of many is a prediction. A state's shares are as the DFT code divides it among the atoms, and another division would give other shares.", "zero_of_the_shifts": "The blank only adds HfO₂ to HfO₂, which should shift nothing, yet its vacuum step lies 0.21 ± 0.05 V from that of the stack with no layer, for an unknown cause. So the zero of these shifts is unsure by about that much, and those from the blank were mostly more negative than the measured ones. This layer's mean shift is negative from the blank and positive from the stack with no layer, so the calculation doesn't show which way it moves a threshold.", "threshold_shift_of_all_cells_V": {"mean": -0.17, "standard_error": 0.089, "cells": 127, "mean_from_the_stack_with_no_layer": 0.041}, "r2SCAN": {"vacuum_step_hafnia_less_silica_eV": 1.197, "slab_gap_eV": 2.986, "highest_filled_state_shares": {"O": 0.96, "Si": 0.0, "Hf": 0.04, "P": 0.0, "Be": 0.0}, "lowest_empty_state_shares": {"O": 0.68, "Si": 0.2, "Hf": 0.12, "P": 0.0, "Be": 0.0}, "threshold_shift_V": -2.572, "largest_force_left_eV_per_angstrom": 0.116, "dopants": {"Be": {"effective_coordination_number": 2.98, "oxygen_bond_angstrom": 1.559, "share_of_its_oxygens_on_Si": 0.33, "share_of_its_oxygens_on_Hf": 0.5}, "P": {"effective_coordination_number": 3.95, "oxygen_bond_angstrom": 1.532, "share_of_its_oxygens_on_Si": 0.12, "share_of_its_oxygens_on_Hf": 0.62}}, "Si_O_Si_bridges": 45, "oxygens_on_one_Si": 6, "O_O_bonds": 0}, "structure_from_the_learned_potentials": {"cell_angstrom": [10.5, 10.5, 28.0], "elements": "O O O O Si O O Si O O O Si O O Si O O Si O O O O O O O O O O Si O Si O Si O O Si O Si O O O O Si O Si O O Si O O Si Si Si O O Si O O O O O Si Si O Si Si O Si Si Si O O O O O O O O O O Hf Hf Hf Hf Hf O Hf O O Hf Hf O O O O O O O O Hf O O O Hf Hf O Hf O O Hf Hf O Hf O O Hf O O O O O O Hf O O Hf Hf Hf O O Hf Hf Hf O Hf O O O O O O O O O P O O Be Be O O O O O P", "tags": "01000010101100001000110010110110011101110110101010101000111111100011011021212121222121112212122222112212122111122221211112211211211122221111122111111111111", "positions_angstrom": [[1.927, 1.31, 7.804], [7.963, 9.373, 13.088], [3.949, 4.829, 6.033], [0.362, 1.265, 5.683], [1.901, 1.433, 6.171], [4.692, 8.739, 5.549], [7.082, 5.429, 13.065], [2.369, 4.428, 6.163], [9.613, 5.435, 13.949], [0.579, 6.617, 7.606], [2.841, 3.216, 11.362], [5.881, 5.238, 11.999], [9.398, 4.539, 7.384], [5.057, 4.369, 8.233], [8.849, 8.543, 6.228], [2.846, 0.21, 5.656], [1.064, 9.075, 12.005], [0.757, 1.27, 8.92], [10.086, 7.746, 5.507], [2.122, 8.178, 6.028], [9.489, 0.345, 11.572], [8.847, 4.461, 11.608], [7.41, 8.107, 5.596], [7.438, 3.297, 8.609], [5.466, 2.504, 10.084], [5.612, 6.641, 6.842], [4.844, 7.927, 9.714], [2.526, 7.228, 10.831], [5.364, 5.053, 6.802], [0.565, 3.652, 12.557], [3.924, 2.92, 12.529], [6.166, 9.104, 7.667], [8.04, 3.655, 7.132], [1.452, 1.069, 12.193], [0.146, 4.993, 9.706], [8.99, 8.037, 9.411], [9.86, 1.13, 8.116], [0.509, 10.482, 11.347], [4.409, 1.363, 12.107], [0.685, 2.425, 10.076], [2.357, 2.89, 5.609], [8.112, 9.084, 10.299], [8.444, 4.518, 13.207], [6.804, 4.389, 6.321], [1.315, 2.722, 11.55], [1.598, 4.3, 7.618], [4.06, 8.993, 12.01], [5.981, 8.136, 6.359], [6.888, 0.646, 11.429], [1.528, 5.65, 5.408], [5.469, 1.088, 10.828], [9.491, 1.085, 6.528], [6.084, 3.791, 9.355], [8.904, 10.156, 6.077], [3.611, 9.394, 7.855], [0.962, 7.053, 6.089], [5.151, 3.908, 12.547], [0.072, 8.114, 9.861], [8.58, 6.556, 9.969], [1.029, 10.46, 9.83], [6.335, 4.927, 10.475], [8.053, 10.044, 11.646], [4.097, 7.642, 11.123], [8.875, 8.168, 7.802], [4.966, 9.235, 8.746], [0.256, 5.11, 8.122], [4.863, 6.491, 11.949], [9.601, 5.583, 10.776], [3.306, 9.262, 6.255], [1.008, 7.659, 11.097], [5.015, 0.014, 9.729], [8.444, 2.309, 6.308], [2.532, 6.529, 22.53], [3.757, 0.651, 14.499], [2.528, 1.28, 22.533], [1.966, 5.374, 13.982], [6.03, 8.969, 22.589], [9.721, 4.553, 18.985], [4.277, 1.319, 20.579], [9.727, 8.365, 15.23], [9.531, 5.158, 21.058], [4.28, 2.572, 22.163], [0.782, 7.821, 22.16], [9.261, 6.326, 15.866], [7.779, 7.822, 22.16], [9.536, 10.498, 18.947], [0.836, 0.814, 18.358], [2.141, 2.448, 18.325], [7.78, 1.322, 20.578], [0.781, 2.571, 22.161], [0.819, 3.992, 17.777], [2.531, 8.97, 22.592], [8.269, 6.357, 17.646], [0.782, 4.043, 20.772], [0.776, 1.321, 20.577], [2.531, 3.721, 22.59], [9.529, 6.526, 22.531], [7.778, 6.572, 20.576], [7.251, 9.206, 17.304], [2.902, 10.042, 13.15], [6.029, 6.528, 22.53], [9.531, 3.717, 22.584], [2.639, 0.04, 18.978], [2.533, 10.408, 21.064], [7.838, 9.332, 15.131], [6.03, 1.279, 22.533], [6.03, 5.158, 21.06], [4.678, 6.99, 17.21], [7.334, 7.347, 15.503], [7.738, 0.464, 18.262], [4.194, 5.167, 17.805], [7.78, 9.295, 20.773], [6.03, 10.408, 21.063], [9.531, 8.966, 22.584], [6.031, 3.72, 22.587], [7.858, 4.435, 18.291], [4.278, 6.569, 20.574], [5.874, 9.978, 14.95], [5.888, 0.392, 18.97], [2.43, 5.079, 18.639], [4.776, 3.153, 17.602], [4.28, 4.043, 20.773], [4.28, 7.82, 22.16], [9.523, 4.386, 16.494], [3.166, 3.143, 13.968], [7.781, 2.572, 22.161], [8.607, 2.635, 15.956], [6.575, 7.379, 17.384], [4.28, 9.293, 20.774], [2.295, 8.73, 14.38], [1.091, 8.39, 15.904], [4.046, 1.41, 18.526], [9.532, 10.408, 21.061], [0.784, 9.294, 20.774], [2.531, 5.158, 21.06], [7.78, 4.044, 20.772], [7.001, 4.062, 16.331], [1.043, 9.964, 16.926], [6.063, 5.302, 18.803], [10.354, 2.188, 17.203], [0.604, 6.58, 16.589], [9.531, 1.276, 22.533], [0.779, 6.569, 20.576], [8.377, 3.124, 13.984], [4.975, 0.603, 15.448], [1.639, 3.765, 15.857], [4.388, 0.344, 16.817], [0.59, 5.018, 13.308], [5.759, 3.146, 16.397], [7.791, 2.419, 17.921], [5.732, 1.942, 15.401], [3.839, 4.901, 15.683], [0.159, 6.433, 11.787], [8.339, 0.601, 16.042], [2.654, 4.348, 14.901]]}, "structure_after_r2SCAN": {"cell_angstrom": [10.5, 10.5, 28.0], "elements": "O O O O Si O O Si O O O Si O O Si O O Si O O O O O O O O O O Si O Si O Si O O Si O Si O O O O Si O Si O O Si O O Si Si Si O O Si O O O O O Si Si O Si Si O Si Si Si O O O O O O O O O O Hf Hf Hf Hf Hf O Hf O O Hf Hf O O O O O O O O Hf O O O Hf Hf O Hf O O Hf Hf O Hf O O Hf O O O O O O Hf O O Hf Hf Hf O O Hf Hf Hf O Hf O O O O O O O O O P O O Be Be O O O O O P", "tags": "01000010101100001000110010110110011101110110101010101000111111100011011021212121222121112212122222112212122111122221211112211211211122221111122111111111111", "positions_angstrom": [[1.927, 1.31, 7.804], [7.944, 9.246, 13.029], [3.949, 4.829, 6.033], [0.362, 1.265, 5.683], [1.901, 1.433, 6.171], [4.692, 8.739, 5.549], [7.101, 5.366, 13.018], [2.369, 4.428, 6.163], [9.605, 5.298, 13.904], [0.579, 6.617, 7.606], [2.841, 3.17, 11.342], [5.87, 5.212, 11.989], [9.398, 4.539, 7.384], [5.057, 4.369, 8.233], [8.849, 8.543, 6.228], [2.846, 0.21, 5.656], [1.051, 9.035, 11.968], [0.757, 1.27, 8.92], [10.086, 7.746, 5.507], [2.122, 8.178, 6.028], [9.484, 0.288, 11.571], [8.853, 4.393, 11.547], [7.41, 8.107, 5.596], [7.438, 3.297, 8.609], [5.494, 2.48, 10.065], [5.612, 6.641, 6.842], [4.828, 7.912, 9.683], [2.515, 7.189, 10.793], [5.364, 5.053, 6.802], [0.539, 3.547, 12.558], [3.927, 2.869, 12.51], [6.166, 9.104, 7.667], [8.04, 3.655, 7.132], [1.453, 1.02, 12.162], [0.166, 4.98, 9.697], [8.996, 8.009, 9.406], [9.86, 1.13, 8.116], [0.501, 10.444, 11.325], [4.437, 1.339, 12.078], [0.69, 2.418, 10.061], [2.357, 2.89, 5.609], [8.105, 9.053, 10.267], [8.435, 4.403, 13.149], [6.804, 4.389, 6.321], [1.325, 2.662, 11.546], [1.598, 4.3, 7.618], [4.043, 8.968, 11.965], [5.981, 8.136, 6.359], [6.905, 0.607, 11.411], [1.528, 5.65, 5.408], [5.491, 1.07, 10.824], [9.491, 1.085, 6.528], [6.083, 3.782, 9.355], [8.904, 10.156, 6.077], [3.611, 9.394, 7.855], [0.962, 7.053, 6.089], [5.128, 3.888, 12.513], [0.08, 8.105, 9.819], [8.593, 6.515, 9.922], [1.023, 10.449, 9.807], [6.326, 4.922, 10.459], [8.047, 9.984, 11.634], [4.085, 7.612, 11.098], [8.875, 8.168, 7.802], [4.966, 9.235, 8.746], [0.256, 5.11, 8.122], [4.859, 6.469, 11.923], [9.602, 5.554, 10.768], [3.306, 9.262, 6.255], [0.996, 7.625, 11.064], [5.024, 0.012, 9.71], [8.444, 2.309, 6.308], [2.455, 6.237, 22.431], [3.742, 0.556, 14.437], [2.451, 0.988, 22.434], [1.948, 5.255, 13.978], [5.953, 8.678, 22.489], [9.658, 4.311, 18.889], [4.2, 1.028, 20.479], [9.678, 8.175, 15.144], [9.454, 4.866, 20.959], [4.204, 2.281, 22.063], [0.704, 7.53, 22.061], [9.207, 6.138, 15.848], [7.702, 7.53, 22.061], [9.465, 10.252, 18.847], [0.762, 0.579, 18.284], [2.066, 2.207, 18.233], [7.702, 1.03, 20.478], [0.704, 2.28, 22.062], [0.751, 3.756, 17.711], [2.454, 8.678, 22.493], [8.217, 6.137, 17.598], [0.705, 3.752, 20.673], [0.699, 1.029, 20.477], [2.454, 3.429, 22.491], [9.452, 6.234, 22.431], [7.701, 6.28, 20.476], [7.219, 8.991, 17.227], [2.858, 9.942, 13.141], [5.952, 6.237, 22.431], [9.454, 3.426, 22.484], [2.568, -0.206, 18.862], [2.456, 10.116, 20.964], [7.79, 9.132, 15.095], [5.953, 0.988, 22.434], [5.953, 4.866, 20.96], [4.634, 6.779, 17.184], [7.281, 7.143, 15.455], [7.671, 0.263, 18.207], [4.137, 4.972, 17.823], [7.703, 9.003, 20.673], [5.953, 10.117, 20.963], [9.454, 8.674, 22.484], [5.954, 3.428, 22.488], [7.788, 4.219, 18.238], [4.201, 6.278, 20.474], [5.832, 9.81, 14.833], [5.814, 0.139, 18.875], [2.346, 4.833, 18.573], [4.704, 2.952, 17.556], [4.203, 3.751, 20.674], [4.203, 7.528, 22.061], [9.474, 4.185, 16.398], [3.161, 3.038, 13.935], [7.704, 2.281, 22.062], [8.545, 2.439, 15.892], [6.526, 7.165, 17.337], [4.203, 9.001, 20.674], [2.259, 8.595, 14.303], [1.036, 8.188, 15.819], [3.969, 1.174, 18.453], [9.455, 10.116, 20.961], [0.707, 9.002, 20.675], [2.454, 4.866, 20.961], [7.703, 3.753, 20.672], [6.939, 3.886, 16.282], [0.959, 9.763, 16.807], [6.006, 5.081, 18.745], [10.278, 1.965, 17.106], [0.548, 6.401, 16.541], [9.454, 0.984, 22.434], [0.702, 6.277, 20.477], [8.319, 3.004, 13.895], [4.966, 0.437, 15.379], [1.571, 3.579, 15.771], [4.363, 0.135, 16.727], [0.564, 4.83, 13.402], [5.712, 2.957, 16.378], [7.732, 2.211, 17.835], [5.736, 1.767, 15.362], [3.785, 4.746, 15.692], [0.117, 6.442, 11.755], [8.285, 0.397, 15.944], [2.62, 4.21, 14.893]]}, "run_times": ["melt and quench of 2 cells with the learned potential PET-MAD, 64 runs (155 atoms): 3,953 to 5,178 s each on 4 vCPUs (AMD EPYC).", "r²SCAN relaxation, 128 runs (155 atoms): 99 to 904 s each on 16 vCPUs (AMD EPYC, Intel Xeon).", "HSE06 single point, 3 runs (155 atoms): 358 to 512 s each on 16 vCPUs (AMD EPYC)."]}